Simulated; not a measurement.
{"material": "amorphous SiO₂/largely crystalline HfO₂ with an oxide layer of 50% Sc and 50% V", "family": "dipole layers between amorphous silica and largely crystalline hafnia", "design": {"dopant": "Sc", "codopant": "V", "share": 50}, "added_cations_1e14_per_cm2": {"Sc": 3.63, "V": 3.63}, "method": "Learned potentials made this structure. NEP89 quenched the two films, and PET-MAD relaxed them, and then, with every mass set to 25 u, melted the middle of the stack at 5000 K, held it at 3200 K for 4.5 ps, cooled it to 1400 K in 9 ps and then to 100 K, and relaxed it. r²SCAN at 500 eV (PAW, Γ point, dipole correction) then relaxed it for up to 12 steps, towards 0.12 eV/Å. Atoms tagged 0 stayed where the potentials put them, and those tagged 2 moved as one body. The undoped stacks' and crystalline oxides' values were calculated beforehand in the DFT code, with the same PAW files. A threshold shift is the vacuum step of a blank, which is the same stack with a layer of HfO₂, less this stack's.", "check_against_measurements": "This method missed its check: for six elements, differences between mean shifts were 0.32 V off, where 0.25 was allowed and predicting no change gives 0.44. That supports a large change's direction, and not its size. The other quantities are unchecked. Measured with Sc alone, in other stacks: −0.05 V for a whole film of its oxide, with fixed charge taken out (Adachi et al., ECS Transactions 11(4), 157, 2007). No measured shift was compared for V.", "limits": "There is no silicon channel, gate metal or fixed charge, and the layer was put at the interface by hand. The potentials have no explicit long-range electrostatics. PET-MAD's energies favour large dipoles more than r²SCAN's do, so it probably exaggerates differences between layers. The slab's free faces can set its gap. The melt's height is fixed by an assumed volume for each oxide, which the added thickness mostly repeats.", "note": "This is one small glass. Its step scatters from glass to glass by 0.6 to 1.2 V, depending on the layer, so only the mean of many is a prediction. A state's shares are as the DFT code divides it among the atoms, and another division would give other shares.", "zero_of_the_shifts": "The blank only adds HfO₂ to HfO₂, which should shift nothing, yet its vacuum step lies 0.26 ± 0.05 V from that of the stack with no layer, for an unknown cause. So the zero of these shifts is unsure by about that much, and those from the blank were mostly more negative than the measured ones. This layer's mean shift is negative from the blank and positive from the stack with no layer, so the calculation doesn't show which way it moves a threshold.", "threshold_shift_of_all_cells_V": {"mean": -0.174, "standard_error": 0.071, "cells": 126, "mean_from_the_stack_with_no_layer": 0.092}, "r2SCAN": {"vacuum_step_hafnia_less_silica_eV": -1.797, "slab_gap_eV": 1.8, "highest_filled_state_shares": {"Si": 0.0, "O": 0.95, "Hf": 0.05, "Sc": 0.0, "V": 0.0}, "lowest_empty_state_shares": {"Si": 0.01, "O": 0.24, "Hf": 0.02, "Sc": 0.01, "V": 0.73}, "threshold_shift_V": 0.253, "largest_force_left_eV_per_angstrom": 0.905, "dopants": {"Sc": {"effective_coordination_number": 4.26, "oxygen_bond_angstrom": 2.047, "share_of_its_oxygens_on_Si": 0.42, "share_of_its_oxygens_on_Hf": 0.42}, "V": {"effective_coordination_number": 3.83, "oxygen_bond_angstrom": 1.72, "share_of_its_oxygens_on_Si": 0.25, "share_of_its_oxygens_on_Hf": 0.38}}, "Si_O_Si_bridges": 40, "oxygens_on_one_Si": 16, "O_O_bonds": 0}, "structure_from_the_learned_potentials": {"cell_angstrom": [10.5, 10.5, 29.0], "elements": "Si O Si Si Si O O O O Si O O Si O O O O O Si O O Si O O Si Si O Si O Si O O O O Si O O Si O Si O O O Si Si O Si Si Si O Si O O O Si O O O O O O O O Si O O O O O Si O O Hf O Hf O O O O O O Hf O O O Hf Hf O Hf O O Hf Hf Hf O O Hf O Hf O O Hf Hf Hf O Hf O O O Hf O O Hf Hf Hf O O O O O O Hf O O Hf O O O O O O O O O O Hf O O Hf Hf O O O O O O Sc O O O O O O O V O V O V O V O O O Sc Sc Sc O", "tags": "000010011100010000011100110110011101101110000110110000111001101111001000221212122212212122222111211121122122221122122121122111222221111112111111111111111111111111111111", "positions_angstrom": [[8.664, 9.329, 6.092], [10.185, 8.838, 6.031], [7.684, 6.596, 5.945], [7.259, 2.282, 8.371], [3.249, 5.331, 15.327], [2.057, 10.131, 6.013], [5.978, 1.662, 7.577], [3.354, 5.479, 13.782], [3.285, 7.695, 9.432], [2.722, 2.324, 9.013], [9.453, 3.037, 5.098], [3.985, 9.291, 7.488], [4.941, 5.082, 6.118], [7.131, 10.055, 11.782], [10.035, 4.465, 7.347], [1.264, 8.725, 8.077], [8.048, 9.364, 7.612], [1.68, 3.224, 8.144], [7.469, 8.053, 8.412], [7.713, 4.024, 14.735], [0.306, 8.225, 12.842], [3.757, 2.417, 15.091], [6.226, 5.941, 5.602], [8.746, 0.332, 5.482], [5.2, 4.373, 9.099], [4.665, 8.548, 13.465], [8.416, 2.32, 7.256], [6.358, 8.911, 10.967], [4.061, 3.188, 9.283], [5.539, 1.998, 6.032], [4.389, 0.881, 5.761], [10.342, 5.77, 12.157], [0.751, 7.281, 10.201], [7.746, 1.432, 9.639], [3.386, 0.126, 6.802], [2.091, 1.728, 10.432], [0.377, 4.794, 9.776], [2.026, 5.938, 5.966], [7.553, 8.198, 10.05], [1.618, 8.996, 13.406], [6.695, 3.705, 8.917], [6.88, 1.986, 5.109], [7.811, 8.13, 5.344], [4.512, 8.522, 8.79], [0.859, 4.606, 8.261], [5.15, 9.456, 10.006], [1.292, 0.485, 11.122], [1.22, 8.806, 6.455], [0.891, 5.819, 10.92], [5.171, 5.29, 10.398], [9.922, 4.499, 5.718], [8.8, 5.603, 5.323], [1.813, 5.718, 7.567], [5.887, 7.891, 8.271], [9.855, 6.903, 13.206], [10.207, 0.744, 11.14], [3.696, 8.39, 16.945], [4.932, 5.23, 7.722], [3.539, 5.602, 5.5], [1.812, 9.642, 10.422], [0.287, 2.798, 13.419], [0.9, 5.006, 5.202], [1.584, 0.073, 12.773], [1.762, 8.303, 9.526], [5.278, 7.466, 14.538], [8.263, 7.063, 13.265], [4.967, 3.49, 5.808], [1.839, 7.519, 5.713], [1.461, 8.984, 15.034], [8.409, 1.913, 5.685], [7.998, 6.759, 7.56], [3.024, 1.074, 8.046], [6.372, 5.334, 22.376], [7.484, 3.584, 22.085], [2.078, 1.599, 17.605], [10.205, 0.081, 21.888], [1.964, 6.009, 16.094], [7.814, 1.835, 23.899], [8.845, 5.155, 20.039], [5.005, 1.831, 23.851], [10.204, 3.577, 21.884], [3.708, 0.081, 23.474], [0.838, 0.061, 18.082], [2.235, 0.08, 22.082], [7.485, 0.086, 22.086], [7.282, 8.881, 18.178], [1.12, 1.831, 22.365], [9.097, 2.14, 19.488], [1.122, 8.831, 22.367], [2.563, 8.832, 23.897], [2.563, 1.834, 23.891], [8.96, 3.581, 23.472], [1.122, 5.33, 22.366], [10.349, 3.695, 19.744], [3.248, 3.768, 15.838], [6.018, 0.25, 17.961], [6.373, 8.835, 22.374], [7.397, 6.173, 16.498], [10.114, 6.815, 19.735], [6.171, 5.6, 20.115], [4.956, 0.084, 21.892], [4.747, 7.029, 19.86], [0.306, 7.793, 16.095], [8.959, 0.083, 23.474], [7.816, 5.332, 23.902], [8.283, 1.075, 11.433], [10.257, 1.832, 23.844], [5.006, 5.332, 23.85], [2.234, 7.081, 22.084], [6.369, 1.834, 22.375], [6.178, 1.6, 20.194], [7.423, 2.515, 12.49], [3.708, 7.08, 23.476], [3.706, 3.581, 23.475], [10.2, 0.28, 19.787], [10.202, 7.08, 21.884], [5.006, 8.831, 23.847], [3.66, 8.786, 19.988], [2.563, 5.331, 23.896], [9.175, 9.029, 16.362], [3.293, 6.124, 18.982], [8.962, 7.081, 23.475], [7.816, 8.837, 23.901], [0.918, 1.841, 20.275], [1.775, 5.378, 18.007], [1.046, 5.386, 20.252], [4.955, 7.082, 21.891], [10.258, 5.329, 23.841], [4.955, 3.581, 21.892], [2.235, 3.583, 22.079], [10.258, 8.826, 23.843], [1.069, 1.924, 15.872], [8.482, 7.412, 18.775], [6.21, 8.876, 20.048], [5.838, 7.218, 18.133], [4.917, 0.024, 19.788], [10.009, 0.454, 14.377], [7.484, 7.085, 22.091], [7.384, 1.771, 18.559], [7.411, 5.487, 18.478], [7.056, 3.606, 18.028], [6.291, 8.87, 16.348], [0.922, 7.462, 18.046], [4.766, 10.003, 14.082], [1.637, 3.389, 18.352], [8.559, 1.26, 16.798], [7.112, 6.133, 14.592], [3.256, 0.491, 18.808], [3.071, 8.306, 13.035], [5.362, 2.38, 14.708], [8.431, 10.243, 19.053], [10.266, 5.194, 18.126], [10.216, 6.547, 14.765], [7.375, 0.192, 14.756], [1.02, 1.631, 14.175], [0.646, 8.868, 20.184], [8.827, 0.14, 15.57], [5.874, 4.816, 13.216], [6.598, 3.388, 13.735], [4.537, 5.867, 16.217], [5.037, 7.546, 16.501], [2.413, 5.546, 11.264], [3.728, 1.305, 16.3], [5.467, 8.021, 12.09], [4.161, 5.852, 11.969], [2.188, 9.049, 18.746], [5.56, 0.212, 15.709], [2.802, 2.037, 13.869]]}, "structure_after_r2SCAN": {"cell_angstrom": [10.5, 10.5, 29.0], "elements": "Si O Si Si Si O O O O Si O O Si O O O O O Si O O Si O O Si Si O Si O Si O O O O Si O O Si O Si O O O Si Si O Si Si Si O Si O O O Si O O O O O O O O Si O O O O O Si O O Hf O Hf O O O O O O Hf O O O Hf Hf O Hf O O Hf Hf Hf O O Hf O Hf O O Hf Hf Hf O Hf O O O Hf O O Hf Hf Hf O O O O O O Hf O O Hf O O O O O O O O O O Hf O O Hf Hf O O O O O O Sc O O O O O O O V O V O V O V O O O Sc Sc Sc O", "tags": "000010011100010000011100110110011101101110000110110000111001101111001000221212122212212122222111211121122122221122122121122111222221111112111111111111111111111111111111", "positions_angstrom": [[8.664, 9.329, 6.092], [10.185, 8.838, 6.031], [7.684, 6.596, 5.945], [7.259, 2.282, 8.371], [4.116, 5.782, 15.218], [2.057, 10.131, 6.013], [5.978, 1.662, 7.577], [4.307, 5.797, 13.659], [3.318, 7.703, 9.504], [2.76, 2.351, 8.993], [9.453, 3.037, 5.098], [3.985, 9.291, 7.488], [4.941, 5.082, 6.118], [7.169, 10.237, 11.7], [10.035, 4.465, 7.347], [1.264, 8.725, 8.077], [8.048, 9.364, 7.612], [1.68, 3.224, 8.144], [7.469, 8.053, 8.412], [8.359, 4.509, 14.64], [0.823, 8.44, 12.748], [4.416, 2.909, 14.726], [6.226, 5.941, 5.602], [8.746, 0.332, 5.482], [5.232, 4.388, 9.084], [5.038, 8.892, 13.413], [8.416, 2.32, 7.256], [6.443, 9.092, 10.865], [4.096, 3.214, 9.266], [5.539, 1.998, 6.032], [4.389, 0.881, 5.761], [10.443, 5.985, 12.182], [0.774, 7.312, 10.15], [7.841, 1.45, 9.62], [3.386, 0.126, 6.802], [2.18, 1.788, 10.429], [0.443, 4.803, 9.807], [2.026, 5.938, 5.966], [7.6, 8.273, 10.025], [1.946, 9.274, 13.569], [6.715, 3.71, 8.915], [6.88, 1.986, 5.109], [7.811, 8.13, 5.344], [4.512, 8.522, 8.79], [0.859, 4.606, 8.261], [5.18, 9.542, 9.925], [1.466, 0.533, 11.171], [1.22, 8.806, 6.455], [0.948, 5.884, 10.915], [5.222, 5.372, 10.337], [9.922, 4.499, 5.718], [8.8, 5.603, 5.323], [1.813, 5.718, 7.567], [5.887, 7.891, 8.271], [10.242, 7.267, 13.16], [10.371, 0.741, 11.262], [4.406, 8.954, 16.695], [4.932, 5.23, 7.722], [3.539, 5.602, 5.5], [1.904, 9.696, 10.399], [0.871, 3.381, 13.086], [0.9, 5.006, 5.202], [2.014, 0.29, 12.764], [1.784, 8.355, 9.53], [5.932, 7.994, 14.461], [8.691, 7.665, 13.164], [4.967, 3.49, 5.808], [1.839, 7.519, 5.713], [1.544, 9.221, 15.128], [8.409, 1.913, 5.685], [7.998, 6.759, 7.56], [3.024, 1.074, 8.046], [7.182, 6.345, 22.104], [8.294, 4.596, 21.814], [2.884, 2.64, 17.261], [11.015, 1.093, 21.616], [2.8, 6.458, 15.833], [8.624, 2.846, 23.628], [9.686, 6.132, 19.72], [5.815, 2.843, 23.58], [11.014, 4.588, 21.612], [4.518, 1.093, 23.203], [1.616, 1.152, 17.806], [3.046, 1.092, 21.811], [8.295, 1.098, 21.814], [7.999, 9.834, 17.872], [1.93, 2.842, 22.093], [9.91, 3.133, 19.015], [1.932, 9.843, 22.096], [3.374, 9.844, 23.625], [3.373, 2.845, 23.619], [9.77, 4.593, 23.201], [1.932, 6.342, 22.094], [11.145, 4.633, 19.476], [4.092, 4.187, 15.718], [6.738, 1.104, 17.701], [7.183, 9.847, 22.102], [8.268, 7.076, 16.31], [10.94, 7.864, 19.487], [6.982, 6.584, 19.935], [5.766, 1.096, 21.62], [5.526, 8.017, 19.627], [0.223, 8.09, 16.227], [9.769, 1.095, 23.203], [8.626, 6.344, 23.63], [8.462, 1.174, 11.419], [11.068, 2.844, 23.572], [5.816, 6.344, 23.578], [3.044, 8.093, 21.812], [7.18, 2.846, 22.103], [6.981, 2.559, 19.9], [8.125, 2.938, 12.253], [4.518, 8.092, 23.204], [4.516, 4.593, 23.203], [10.954, 1.285, 19.491], [11.013, 8.092, 21.612], [5.816, 9.842, 23.575], [4.408, 9.77, 19.544], [3.373, 6.343, 23.624], [9.524, 9.839, 16.197], [4.168, 6.938, 18.821], [9.772, 8.093, 23.204], [8.626, 9.849, 23.629], [1.657, 2.863, 20.039], [2.598, 6.415, 17.783], [1.799, 6.379, 19.925], [5.765, 8.093, 21.619], [11.068, 6.341, 23.569], [5.765, 4.593, 21.62], [3.045, 4.595, 21.807], [11.068, 9.838, 23.572], [1.733, 2.855, 15.565], [9.373, 8.386, 18.375], [6.965, 9.838, 19.832], [6.679, 8.078, 17.946], [5.67, 1.007, 19.507], [10.726, 1.111, 14.317], [8.294, 8.097, 21.819], [8.115, 2.69, 18.24], [8.192, 6.391, 18.3], [7.78, 4.552, 17.796], [6.891, 9.64, 16.103], [1.76, 8.406, 17.812], [5.265, 10.418, 13.794], [2.287, 4.41, 18.061], [8.964, 2.045, 16.38], [7.723, 6.597, 14.465], [4.044, 1.612, 18.526], [3.43, 8.588, 13.324], [5.997, 2.872, 14.313], [9.182, 11.202, 18.794], [10.98, 6.412, 17.65], [10.562, 6.862, 14.706], [8.027, 0.811, 14.197], [1.65, 2.315, 13.941], [1.441, 9.892, 19.881], [9.359, 0.856, 15.248], [6.733, 5.302, 12.929], [7.354, 3.888, 13.487], [5.363, 6.379, 16.149], [5.794, 8.169, 16.32], [2.456, 5.67, 11.367], [4.316, 1.743, 15.873], [5.586, 8.193, 11.997], [4.24, 6.268, 11.722], [2.906, 10.064, 18.316], [6.18, 0.806, 15.249], [3.409, 2.654, 13.511]]}, "run_times": ["melt and quench of 2 cells with the learned potential PET-MAD, 64 runs (168 atoms): 1,994 to 5,073 s each on 4 vCPUs (AMD EPYC, Intel Xeon).", "r²SCAN relaxation, 128 runs (168 atoms): 128 to 999 s each on 16 vCPUs (AMD EPYC, Intel Xeon).", "HSE06 single point, 4 runs (168 atoms): 721 to 1,553 s each on 16 vCPUs (AMD EPYC, Intel Xeon)."]}